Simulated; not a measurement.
{"material": "ZrO2 with La on 3.12% of the cation sites and V on 3.12% of the cation sites, stress-free", "series": ["ZrO2 with 1 La on cation sites and 1 X on cation sites, in a cell of 32 formula units, stress-free: the element X changes", "Fluorite oxides with 1 La on cation sites and 1 V on cation sites, in a cell of 32 formula units, stress-free: the host changes", "ZrO2 with 1 X on cation sites and 1 V on cation sites, in a cell of 32 formula units, stress-free: the element X changes", "ZrO2 with n La on cation sites and n V on cation sites, in a cell of 32 formula units, stress-free: the number n changes"], "method": "Plane-wave PAW DFT in our DFT code, with static nuclei, in a neutral periodic cell of 32 formula units, Zr30LaVO64. Structures were searched with the learned potential PET-MAD, which also proposed the steps, and relaxed on r²SCAN+rVV10's forces at the k-point (¼, ¼, ¼). Values in r²SCAN, PBEsol and LDA are each relaxed again in that functional, on its own lattice, and HSE06's are single points on the r²SCAN+rVV10 structures. Energies, gaps and charges are taken on four k-points that include Γ, after a search for lower electronic states, which also tries spin in the main method, and in the others if the gap is narrow. A gap is between the last filled and the first empty level there, a defect's included. The smooth cutoff is centred at 570 eV, or 510 eV in HSE06. The cell's edges are free and its angles held, but for the monoclinic phase's own. The polar phase's long axis is a, its polar and spacer layers alternate along b, and its polar axis is c. Space groups are those of the pure oxides. Each phase was tested for a plateau by relaxing its atoms further, towards 0.001 eV/Å, and then its cell if they moved, and any fall of over 0.5 meV per formula unit was kept. The cations are in one fixed quasi-random arrangement. Coordinations are Hoppe's effective ones, with their weighted bond lengths. The search for the tetragonal phase leans against forms in which Hf and Zr lose their eighth bond, and of two searches for a sevenfold phase, one that keeps it whole is preferred to one that half collapses. Two cells' levels are lined up by the mean electrostatic potential at their O atoms. There is no vibrational, surface or interface energy.", "known_errors": ["The checks against measurements give mean differences, for r²SCAN+rVV10 unless another method is named. Our marks were set beforehand. A value's is in brackets, and changes between compositions or stresses have to be within 50% of their size, with 80% going the right way.", "The polar phase's lattice constants, against measured ones of HfO2 with Ce, Y or Zr and of ZrO2: 0.6% off on 16 values (mark 1%). This met our marks.", "The HSE06 gap, against a film of Hf0.5Zr0.5O2: 6% too high on 1 value (mark 10%). This met our marks.", "The tetragonal phase's energy over the monoclinic's at 0 K, against the heats of that change in hot HfO2 and ZrO2: 28% too high on 2 values (mark 30%); the change is 98% off. This missed our marks.", "Whether the dopants with which one lab found a high remanent polarisation (Y, La, Sr, Ba, Nd, Sm and Er) favour polar over monoclinic HfO2, at 6.25%, more than those with a low one (Al, Ga, In, Mg, Co and Ni): 42 of 42 pairs go the right way. This met our marks. The order within either group wasn't tested.", "Which way HfO2's phases move with more Y, Sr, Ba, Mg or Ce, against experiment: 5 of 6 go the right way. This met our marks. The wrong one is Mg's.", "Other dopants weren't checked, nor the effects of vacancies or strain.", "VASP's r²SCAN+rVV10 differs by 6% on 23 energies (of 36 meV per formula unit on average).", "In undoped crystals, on 33 energies (of 47 meV per formula unit on average), the differences from the RPA are 6% for r²SCAN+rVV10, 33% for r²SCAN, 13% for PBEsol, 35% for LDA and 50% for HSE06.", "A doped cell's stress-free phases are searched twice, the second time harder. So a lower form may remain.", "Another quasi-random arrangement of the dopants changed 84 energies between phases by 24% on average, and 28 meV per formula unit at most."], "energy_over_the_polar_phase_meV_per_formula_unit": {"monoclinic (P2₁/c)": {"r²SCAN+rVV10": -18.6, "r²SCAN": -34.1, "PBEsol": -37.9, "LDA": -27.8, "HSE06": -48.0, "methods_agree_on_the_sign": "yes"}, "antipolar orthorhombic (Pbca)": {"r²SCAN+rVV10": -6.6, "r²SCAN": 0.8, "PBEsol": -5.8, "LDA": -11.8, "HSE06": 7.7, "methods_agree_on_the_sign": "no"}, "tetragonal (P4₂/nmc)": {"r²SCAN+rVV10": -9.3, "r²SCAN": -4.5, "PBEsol": -7.6, "LDA": -23.5, "HSE06": -4.7, "methods_agree_on_the_sign": "yes"}}, "lowest_of_these": {"r²SCAN+rVV10": "monoclinic", "r²SCAN": "monoclinic", "PBEsol": "monoclinic", "LDA": "monoclinic", "HSE06": "monoclinic"}, "r²SCAN+rVV10_over_the_polar_phase_in_two_other_quasi_random_arrangements_searched_once_meV_per_formula_unit": [{"monoclinic": -21.2, "antipolar": -1.2, "tetragonal": -15.3}, {"monoclinic": -25.3, "antipolar": -1.8, "tetragonal": -8.9}], "changes": {"from": "ZrO2, stress-free", "the monoclinic (P2₁/c) phase's energy over the polar phase's, in meV per formula unit": {"r²SCAN+rVV10": 15.6, "r²SCAN": 16.3, "PBEsol": 14.8, "LDA": 11.7, "HSE06": 14.7, "methods_agree_on_the_sign": "yes"}, "the antipolar orthorhombic (Pbca) phase's energy over the polar phase's, in meV per formula unit": {"r²SCAN+rVV10": 7.2, "r²SCAN": 10.8, "PBEsol": 5.4, "LDA": 1.4, "HSE06": 15.1, "methods_agree_on_the_sign": "too close to tell"}, "the tetragonal (P4₂/nmc) phase's energy over the polar phase's, in meV per formula unit": {"r²SCAN+rVV10": -36.1, "r²SCAN": -34.9, "PBEsol": -33.6, "LDA": -33.6, "HSE06": -36.4, "methods_agree_on_the_sign": "yes"}, "the polar phase's gap, in eV": {"r²SCAN+rVV10": -2.34, "r²SCAN": -2.24, "PBEsol": -2.1, "LDA": -2.24, "HSE06": -2.29, "methods_agree_on_the_sign": "yes"}, "the polar phase's last filled and first empty levels, in eV": {"HSE06": [0.09, -2.2]}}, "phases": {"polar orthorhombic (Pca2₁)": {"search": "PET-MAD relaxed 51 starts, of which 51 kept this phase, and r²SCAN+rVV10 refined 2.", "r²SCAN+rVV10": {"a_b_c_A": [5.305, 5.075, 5.101], "volume_per_cation_site_A3": 34.34, "by_element": {"La": {"coordination": 6.8, "bond_A": 2.37, "bader_charge_e": 2.15}, "Zr": {"coordination": 6.5, "bond_A": 2.141, "bader_charge_e": 2.69}, "V": {"coordination": 4.7, "bond_A": 1.843, "bader_charge_e": 2.36}, "O": {"coordination": 3.2, "bond_A": 2.128, "bader_charge_e": -1.33}}, "mean_anion_shifts_from_fluorite_A": {"tetragonal_along_a": 0.373, "polar_along_c": 0.258, "antipolar_along_c": 0.264}, "rms_shift_from_the_pure_phase_A": 0.13}, "r²SCAN": {"a_b_c_A": [5.327, 5.086, 5.115]}, "PBEsol": {"a_b_c_A": [5.288, 5.065, 5.088]}, "LDA": {"a_b_c_A": [5.235, 5.029, 5.048]}, "gap_eV": {"r²SCAN+rVV10": 2.06, "r²SCAN": 2.16, "PBEsol": 1.77, "LDA": 1.66, "HSE06": 3.23}}, "monoclinic (P2₁/c)": {"search": "PET-MAD relaxed 51 starts, of which 51 kept this phase, and r²SCAN+rVV10 refined 2.", "r²SCAN+rVV10": {"a_b_c_A": [5.367, 5.157, 5.195], "angles_deg": [90.0, 90.0, 98.9], "volume_per_cation_site_A3": 35.51, "by_element": {"La": {"coordination": 6.6, "bond_A": 2.351, "bader_charge_e": 2.14}, "Zr": {"coordination": 6.6, "bond_A": 2.138, "bader_charge_e": 2.68}, "V": {"coordination": 4.5, "bond_A": 1.831, "bader_charge_e": 2.36}, "O": {"coordination": 3.3, "bond_A": 2.126, "bader_charge_e": -1.33}}}, "r²SCAN": {"a_b_c_A": [5.387, 5.173, 5.2], "angles_deg": [90.0, 90.0, 99.0]}, "PBEsol": {"a_b_c_A": [5.318, 5.141, 5.21], "angles_deg": [90.0, 90.0, 99.3]}, "LDA": {"a_b_c_A": [5.23, 5.09, 5.192], "angles_deg": [90.0, 90.0, 99.2]}, "gap_eV": {"r²SCAN+rVV10": 2.12, "r²SCAN": 2.18, "PBEsol": 1.77, "LDA": 1.68, "HSE06": 3.22}, "last_filled_and_first_empty_levels'_shifts_from_the_polar_phase_eV": {"HSE06": [0.0, -0.01]}}, "antipolar orthorhombic (Pbca)": {"search": "PET-MAD relaxed 51 starts, of which 51 kept this phase, and r²SCAN+rVV10 refined 2.", "r²SCAN+rVV10": {"a_b_c_A": [5.265, 5.042, 5.095], "volume_per_cation_site_A3": 33.81, "by_element": {"La": {"coordination": 6.8, "bond_A": 2.377, "bader_charge_e": 2.15}, "Zr": {"coordination": 6.8, "bond_A": 2.149, "bader_charge_e": 2.69}, "V": {"coordination": 4.5, "bond_A": 1.871, "bader_charge_e": 2.33}, "O": {"coordination": 3.3, "bond_A": 2.137, "bader_charge_e": -1.33}}}, "r²SCAN": {"a_b_c_A": [5.277, 5.057, 5.113]}, "PBEsol": {"a_b_c_A": [5.253, 5.033, 5.084]}, "LDA": {"a_b_c_A": [5.213, 4.995, 5.039]}, "gap_eV": {"r²SCAN+rVV10": 1.98, "r²SCAN": 2.0, "PBEsol": 1.79, "LDA": 1.76, "HSE06": 3.11}, "last_filled_and_first_empty_levels'_shifts_from_the_polar_phase_eV": {"HSE06": [-0.1, -0.22]}}, "tetragonal (P4₂/nmc)": {"search": "PET-MAD relaxed 51 starts, of which 51 kept this phase, and r²SCAN+rVV10 refined 2.", "r²SCAN+rVV10": {"a_b_c_A": [5.217, 5.105, 5.098], "volume_per_cation_site_A3": 33.94, "by_element": {"La": {"coordination": 7.9, "bond_A": 2.405, "bader_charge_e": 2.15}, "Zr": {"coordination": 6.6, "bond_A": 2.15, "bader_charge_e": 2.7}, "V": {"coordination": 4.0, "bond_A": 1.738, "bader_charge_e": 2.31}, "O": {"coordination": 3.2, "bond_A": 2.129, "bader_charge_e": -1.33}}, "rms_shift_from_the_pure_phase_A": 0.16, "share_of_Hf_and_Zr_with_eight_bonds_of_those_that_vacancies_allow": 0.97}, "r²SCAN": {"a_b_c_A": [5.246, 5.115, 5.109]}, "PBEsol": {"a_b_c_A": [5.193, 5.094, 5.085]}, "LDA": {"a_b_c_A": [5.105, 5.065, 5.048]}, "gap_eV": {"r²SCAN+rVV10": 2.96, "r²SCAN": 2.97, "PBEsol": 2.65, "LDA": 2.6, "HSE06": 4.13}, "last_filled_and_first_empty_levels'_shifts_from_the_polar_phase_eV": {"HSE06": [-0.19, 0.71]}}, "non-polar orthorhombic (Pbcn)": {"search": "PET-MAD relaxed 51 starts, of which 48 kept this phase, and r²SCAN+rVV10 refined 4.", "not_found": "In r²SCAN+rVV10 it relaxed to a structure nearer to the tetragonal phase. It ended 0.16 Å rms from the pure tetragonal phase, with 0 atoms over 0.7 Å from its sites, and 7% of the way to the polar phase. That end lies at -9.3 meV per formula unit from the polar phase."}}, "r²SCAN+rVV10_structure_of_the_polar_phase": {"cell_A": [[10.61, 0.0, 0.0], [0.0, 10.151, 0.0], [0.0, 0.0, 10.202]], "fractional_positions": {"La": "0.0087 0.0025 0.0027", "Zr": "0.0161 0.0090 0.5013; 0.9845 0.2462 0.2543; 0.9864 0.2426 0.7510; 0.0182 0.5077 0.0039; 0.0109 0.5102 0.5015; 0.9845 0.7434 0.2562; 0.9852 0.7383 0.7471; 0.2379 0.0125 0.2521; 0.2373 0.0040 0.7479; 0.2632 0.2413 0.9918; 0.2651 0.2395 0.5022; 0.2342 0.5083 0.7499; 0.2737 0.7397 0.9994; 0.2624 0.7400 0.4936; 0.5138 0.0090 0.9997; 0.5142 0.0047 0.4985; 0.4922 0.2449 0.2547; 0.4850 0.2412 0.7504; 0.5177 0.5105 0.9956; 0.5155 0.5042 0.4993; 0.4886 0.7457 0.2445; 0.4840 0.7412 0.7436; 0.7368 0.0122 0.2471; 0.7339 0.0083 0.7504; 0.7636 0.2469 0.0010; 0.7662 0.2411 0.5032; 0.7350 0.5108 0.2510; 0.7353 0.5087 0.7480; 0.7673 0.7393 0.9951; 0.7614 0.7453 0.5009", "V": "0.2212 0.5007 0.2621", "O": "0.1431 0.1578 0.1347; 0.1147 0.1466 0.3789; 0.1363 0.1411 0.6241; 0.1273 0.1542 0.8682; 0.0660 0.4188 0.1927; 0.1830 0.4121 0.4165; 0.0692 0.4070 0.6726; 0.1840 0.4113 0.9287; 0.1586 0.6283 0.1385; 0.1075 0.6435 0.3812; 0.1363 0.6418 0.6265; 0.1153 0.6427 0.8803; 0.0816 0.9011 0.1983; 0.1861 0.9130 0.4351; 0.0665 0.9083 0.6800; 0.1952 0.9005 0.9175; 0.3873 0.1279 0.1264; 0.3663 0.1082 0.3770; 0.3864 0.1082 0.6241; 0.3666 0.1058 0.8748; 0.3086 0.3839 0.1881; 0.4306 0.3407 0.4291; 0.3166 0.3421 0.6767; 0.4299 0.3443 0.9273; 0.4085 0.6294 0.1070; 0.3443 0.6029 0.3508; 0.3836 0.6055 0.6128; 0.3673 0.6072 0.8656; 0.3275 0.8568 0.1676; 0.4302 0.8378 0.4236; 0.3207 0.8402 0.6701; 0.4387 0.8435 0.9184; 0.6350 0.1472 0.1261; 0.6144 0.1427 0.3757; 0.6356 0.1423 0.6252; 0.6098 0.1430 0.8759; 0.5645 0.4098 0.1752; 0.6808 0.4044 0.4249; 0.5673 0.4073 0.6757; 0.6821 0.4086 0.9238; 0.6463 0.6432 0.1267; 0.6062 0.6400 0.3751; 0.6344 0.6415 0.6234; 0.6174 0.6457 0.8725; 0.5725 0.9112 0.1748; 0.6797 0.9070 0.4221; 0.5689 0.9069 0.6720; 0.6847 0.9123 0.9284; 0.8760 0.1231 0.1365; 0.8650 0.1081 0.3798; 0.8875 0.1078 0.6267; 0.8538 0.1212 0.8687; 0.8208 0.3546 0.1741; 0.9317 0.3440 0.4294; 0.8197 0.3441 0.6763; 0.9396 0.3396 0.9337; 0.8943 0.6161 0.1243; 0.8586 0.6103 0.3759; 0.8837 0.6074 0.6233; 0.8661 0.5936 0.8744; 0.8280 0.8541 0.1673; 0.9299 0.8428 0.4296; 0.8161 0.8425 0.6739; 0.9241 0.8239 0.9127"}}, "run_times": ["one phase's search with PET-MAD, and its r²SCAN+rVV10 relaxations in our DFT code, 20 runs (96 atoms): 139 to 789 s each on 8 vCPUs (AMD EPYC, AMD EPYC 9755, Intel Xeon, Intel Xeon 6975P-C).", "tighter r²SCAN+rVV10 relaxations of the phases in our DFT code, 12 runs (96 atoms): 47 to 85 s each on 8 vCPUs (AMD EPYC 9755).", "r²SCAN+rVV10 single points in our DFT code, with a search for lower electronic states and Bader charges (96 atoms): 2,405 s on 8 vCPUs (AMD EPYC 9755).", "the phases, bands and saddle relaxed again in r²SCAN, in our DFT code, with steps from PET-MAD (96 atoms): 1,649 s on 8 vCPUs (AMD EPYC 9755).", "tighter r²SCAN relaxations of the phases in our DFT code (96 atoms): 201 s on 8 vCPUs (AMD EPYC 9755).", "r²SCAN single points in our DFT code, with a search for lower electronic states (96 atoms): 645 s on 8 vCPUs (AMD EPYC 9755).", "the phases, bands and saddle relaxed again in PBEsol, in our DFT code, with steps from PET-MAD (96 atoms): 1,221 s on 8 vCPUs (AMD EPYC 9755).", "tighter PBEsol relaxations of the phases in our DFT code (96 atoms): 187 s on 8 vCPUs (AMD EPYC 9755).", "PBEsol single points in our DFT code, with a search for lower electronic states (96 atoms): 178 s on 8 vCPUs (AMD EPYC 9755).", "the phases, bands and saddle relaxed again in LDA, in our DFT code, with steps from PET-MAD (96 atoms): 2,086 s on 8 vCPUs (AMD EPYC 9755).", "tighter LDA relaxations of the phases in our DFT code (96 atoms): 180 s on 8 vCPUs (AMD EPYC 9755).", "LDA single points in our DFT code, with a search for lower electronic states (96 atoms): 151 s on 8 vCPUs (AMD EPYC 9755).", "HSE06 single points in our DFT code, with a search for lower electronic states (96 atoms): 61 s on one H100.", "r²SCAN+rVV10 single points in our DFT code, with a search for lower electronic states, 2 runs (96 atoms): 196 to 240 s each on 8 vCPUs (AMD EPYC 9755)."]}